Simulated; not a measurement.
{"formula": "Mo", "space_group": "Im-3m", "property": "phonon-limited electrical resistivity", "method": {"name": "Harmonic phonons and their coupling to the electrons by linear response in r²SCAN, without spin–orbit coupling, and then the Boltzmann equation, whose result our own script scales to the converged plasma energy", "program": "dft", "known_error": "In our tests it gave 0.8 to 1.4 times the measured resistivities of 15 elements, and over twice that of Cd."}, "notes": ["The mesh of phonons stands for a supercell 14 Å wide. The electrons' smearing of 0.4 eV, with which the phonons were calculated, can hide a weak charge-density wave.", "The wire is a square one, whose walls scatter every electron diffusely.", "In our tests on 20 superconductors, λ in r²SCAN was typically 1.5 times the value inferred from experiment."], "caution": "Some of these results are doubtful; see the notes after them.", "structure": {"cell": {"a": 3.151}, "sites": [["Mo", "2a", 0, 0, 0]], "relaxed_in": "r²SCAN", "starting_structure": "a measured one from the Crystallography Open Database"}, "values": {"resistivity_300K_microohm_cm": 5.5, "resistivity_rise_300K_percent_per_K": 0.38, "resistivity_77K_microohm_cm": 0.59, "resistivity_of_8nm_wire_along_best_of_three_axes_300K_microohm_cm": 14, "current_weighted_mean_free_path_300K_nm": 13, "drude_lifetime_300K_fs": 12, "electronic_thermal_conductivity_by_wiedemann_franz_300K_W_per_m_K": 130, "plasma_energy_eV": 8.7, "root_mean_square_fermi_speed_1e6_m_per_s": 0.91, "states_of_both_spins_at_fermi_level_per_eV_per_atom": 0.54, "electron_phonon_coupling_lambda": 0.43, "transport_electron_phonon_coupling": 0.4, "phonon_energy_below_which_half_of_the_transport_coupling_lies_meV": 23}, "measured": ["The measured resistivity is 5.31 μΩ cm, at 295 K, by a four-point probe, on an epitaxial film 400 nm thick (Jog et al., Nanomaterials, 2023).", "A measured resistivity includes scattering by defects, and in a magnet by spins.", "Measured: electron–phonon coupling constant 0.41 (by McMillan's formula, inverted McMillan formula from Tc and the Debye temperature).", "Measured: electron–phonon coupling constant 0.41 (bcc).", "Measured: plasma energy 7.5 eV.", "Measured: plasma energy 7.46 eV (by Drude fit to optical constants).", "Measured: resistivity 5.17 μΩ cm (273 K).", "Measured: resistivity 5.3 μΩ cm (bcc, bulk)."], "ground_state": {"method": "r²SCAN", "program": "dft", "energy_above_hull_meV_per_atom": 0, "magnetic_order": "none"}, "notes_on_the_results": {"notes": ["In μΩ cm, the resistivity is 1207 times the transport coupling, λ_tr, over the square of the plasma energy in eV, times 0.93 for how fully 300 K excites the phonons, and times 0.92 for the rest: the current favours the states that scatter least, and the bands change within kT of the Fermi level. The rise with temperature and the value at 77 K are by Ziman's formula, which at 77 K lay 10 to 80% above the full Boltzmann equation in our tests.", "The mean free path isn't scaled to the converged plasma energy, and its convergence with the mesh for the Fermi surface wasn't checked. With an eighth of the points on the mesh for the Fermi surface, the resistivity comes out within 1%, and the wire's differs by 1%. The full mesh's density of states is within 3% of the converged one. The phonons' own mesh wasn't refined. The phonons were calculated directly at none of the wavevectors that would double the primitive cell, so an instability there could be missed."]}, "run_times": {"this_property": ["r²SCAN single point (1 atom, 9×9×9 k-mesh): 1 s on 4 vCPUs (Intel Xeon Platinum 8175M).", "r²SCAN relaxation, 2 runs (1 atom, 4 steps): 2 s (18×18×18 k-mesh) and 28 s (24×24×24 k-mesh) on 4 vCPUs.", "r²SCAN DFPT electron–phonon coupling with its ground state, Boltzmann resistivity and Eliashberg equations (1 atom, 15×15×15 k-mesh, 5×5×5 q-mesh, 44×44×44 fine k- and q-mesh): 5.8 min on 16 vCPUs (Intel Xeon).", "Together these used 94 vCPU-minutes."]}}